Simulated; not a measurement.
{"formula": "LaLuO3", "space_group": "Pnma", "property": "point defect", "of": {"defect": "Zr on La's site"}, "method": {"name": "DD-RSH-CAM supercell at one k-point, with the atoms held where r²SCAN left them after a search in PBEsol, and corrected for its size", "program": "VASP 6.6.1, with our DFT code for the band gap and the permittivities, and pydefect 0.10.1 for the correction", "known_error": "Seventeen donors' levels were 0.19 eV from measured ones on average, but the six deeper than 0.1 eV were 0.4 off and the worst 1.7."}, "notes": ["Charges from +1 to −3 were calculated, in a supercell of 80 atoms whose images lie 11.6 Å apart. There, at one mean-value k-point, away from Γ, VASP relaxed 21 defect structures with PBEsol, and then, with r²SCAN, the best at each charge that the defect held. A relaxation stops, often at its first step in the second functional, once it is predicted to gain under 4 meV more in the first or 8 meV in the second, and that gain is counted. One that runs out of steps may have up to 50 meV left. The size correction (after Kumagai and Oba) uses a static permittivity of 27 to 39 by axis.", "Where Zr has a partly filled d or f shell, its levels are less sure, since its structures and spins come from semilocal functionals, and a hybrid too can misplace such a shell. Much of the conduction-band bottom lies on La, whose 4f levels r²SCAN misplaces, so the defect's levels are less sure than usual.", "Only the nearest neighbours are listed, so longer bonds may be left out.", "In our tests on nine oxides of Zn, Cd or main-group metals, DD-RSH-CAM's gap was always wider than the measured one, by 0.7 eV on average. So this gap may be too wide, and levels may lie nearer one edge or both than is given.", "The remaining notes are on the crystal's structure and ground state.", "The gap in r²SCAN is typically 20 to 30% too narrow, by our tests."], "caution": "Some of these results are doubtful; see the notes after them.", "structure": {"cell": {"a": 6.009, "b": 8.373, "c": 5.818}, "sites": [["La", "4c", 0.0491, 0.25, 0.4856], ["Lu", "4a", 0, 0, 0], ["O", "4c", 0.4498, 0.25, 0.62], ["O", "8d", 0.1963, 0.5637, 0.6947]], "relaxed_in": "r²SCAN", "starting_structure": "a calculated one from the Materials Project"}, "values": {"host_band_gap_eV": 7.59, "stable_charges": null, "transition_levels": [{"charges": "+1/0", "above_valence_band_eV": 5.71, "below_conduction_band_eV": 1.88}, {"charges": "0/-2", "above_valence_band_eV": null, "below_conduction_band_eV": null}, {"charges": "-2/-3", "above_valence_band_eV": 6.61, "below_conduction_band_eV": 0.98}]}, "ground_state": {"method": "r²SCAN", "program": "our DFT code", "energy_above_hull_meV_per_atom": 0, "magnetic_order": "none"}, "notes_on_the_results": {"notes": ["VASP then ran DD-RSH-CAM on five of the defect's structures and on the perfect cell, with the atoms held. Those are the states that were stable in r²SCAN or might become so, with any other spin that lay lowest in PBEsol but that neither of the two could hold, and the hybrid hasn't tested any other charge. The valence-band top is the perfect cell's highest level, moved by r²SCAN's step from its k-point to the true top, and the gap of 7.6 eV is DD-RSH-CAM's by our DFT code. DD-RSH-CAM's share of exact exchange falls from 100% at short range to 23% at long range, which is the inverse of the crystal's electronic permittivity, and is half way between at 0.3 Å.", "The study in r²SCAN has these doubts. The closed shell at a charge of −1 came out unstable beside a stable open one, from whose structure it wasn't started. So a lower form or spin of it may have been missed, and its energy and levels aren't settled. The hybrid ran only on its structures, so a level beside a charge of −1 isn't settled here either.", "As the Fermi level rises through the gap, the defect's charge seems to go from +1 to 0, then −2, then −3. (+1/0) lies 5.71 eV above the valence-band top and 1.88 eV below the conduction-band bottom. (0/−2) isn't settled, and came out 6.02 eV above the valence-band top and 1.57 eV below the conduction-band bottom. It takes more than one electron at once (negative U), and there the charge −1 lies 0.39 eV higher. (−2/−3) lies 6.61 eV above the valence-band top and 0.98 eV below the conduction-band bottom.", "Counting from the valence-band top, the study from r²SCAN's energies, in HSE06's gap of 6.4 eV, has (+1/0) at 4.79 eV; (0/−2) at 5.13 eV; (−2/−3) at 5.59 eV. That puts (+1/0) 1.58 eV, (0/−2) 1.24 eV and (−2/−3) 0.77 eV below HSE06's conduction-band bottom. Not all of that study's levels are settled.", "At a charge of +1, it has 6 O at 2.06 to 2.30 Å, where La had 6 O at 2.37 to 2.76 Å (of which 1 O is now 3.46 Å away), and lies 0.4 Å off the site. At a charge of 0, with one unpaired electron and 88% of the atoms' spin on one Zr, it has 6 O at 2.10 to 2.46 Å, where La had 6 O at 2.37 to 2.76 Å (of which 1 O is now 3.60 Å away), and lies 0.4 Å off the site. At a charge of −2, with one unpaired electron and 78% of the atoms' spin on one Zr, it has 3 O at 2.06 to 2.10 Å, where La had 6 O at 2.37 to 2.76 Å (of which 3 O are now 3.87 to 3.91 Å away), and lies 0.7 Å off the site, and 3 O atoms have moved 0.7 to 0.8 Å away from the defect's site. At a charge of −3, it has 3 O at 2.07 to 2.13 Å, where La had 6 O at 2.37 to 2.76 Å (of which 3 O are now 3.77 to 4.05 Å away), and lies 0.7 Å off the site, and 2 O atoms have moved 0.8 Å away from the defect's site.", "In r²SCAN another spin lay about as low at a charge of −3. The hybrid may not have been run with that spin, so such a charge may be more stable than it seems here."]}, "run_times": {"this_property": ["Our DFT code, r²SCAN DFPT permittivity and Born charges with their ground state (20 atoms, 36 k-points, further k-points of its own for the field's response): 15 s on 16 vCPUs (AMD EPYC).", "Our DFT code, RPA@r²SCAN dielectric matrix at one q-point with its ground state (20 atoms, 2 k-points, 1,221 empty bands, 150 eV screening cutoff): 33 s on 16 vCPUs (AMD EPYC).", "Our DFT code, DD-RSH-CAM single point (20 atoms, 24 k-points): 97 s on 16 vCPUs (AMD EPYC).", "Our DFT code, DD-RSH-CAM's screened stand-in single point with band energies (20 atoms, 24 k-points, bands at 1 k-point): 2.0 min on 16 vCPUs (AMD EPYC).", "Our DFT code, r²SCAN single point (20 atoms, 36 k-points): 9 s on 4 vCPUs (Intel Xeon 6975P-C).", "Our DFT code, HSE06 single point with band energies (20 atoms, 24 k-points, bands at 1 k-point): 79 s on 16 vCPUs (AMD EPYC).", "Our DFT code, r²SCAN single point with band energies (20 atoms, 64 k-points, bands at 4 k-points): 56 s on 4 vCPUs (Intel Xeon).", "Our DFT code, r²SCAN DFPT Γ-point phonons, permittivity and Born charges with their ground state (20 atoms, 36 k-points, further k-points of its own for the field's response): 2.8 min on 4 vCPUs (Intel Xeon 6975P-C).", "pydefect, finite-size charge corrections, 26 runs: 2 to 6 s each on 4 vCPUs, summing to 75 s.", "Its runs, timed or not, include those on the perfect crystal, and the semilocal search for the defect's structures."]}}